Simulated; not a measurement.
{"formula": "InN", "space_group": "P6_3mc", "property": "the elastic constants, and the bulk, shear and Young's moduli", "method": {"name": "small strains, starting from the crystal as relaxed in r²SCAN+D3", "program": "our DFT code", "run_in": "r²SCAN+D3", "as_run": ["Our DFT code strained the relaxed crystal, in r²SCAN+D3."], "in_general": "The cell is strained slightly along each independent direction, its atoms are relaxed, and the elastic constants are read from the stresses, in the ground state's own method and magnetic order. The moduli are Hill's means for a dense polycrystal at 0 K. They say how a perfect crystal gives at first, and nothing of when it yields or breaks. Our DFT code, VASP or ABINIT gives the forces and stresses, and our own scripts fit the constants to them. Outside our DFT code they also relax the atoms, and they correct VASP's stress for its cutoff."}, "notes": ["Our DFT code strained the relaxed crystal, in r²SCAN+D3."], "values": {"bulk_modulus_in_GPa": 143, "shear_modulus_in_GPa": 56, "Young's_modulus_in_GPa": 149}, "structure": {"cell": {"a": 3.537, "c": 5.703}, "sites": [["In", "2b", "1/3", "2/3", 0], ["N", "2b", "1/3", "2/3", 0.3795]], "relaxed_in": "r²SCAN+D3", "starting_structure": "a measured one from the Crystallography Open Database"}, "notes_on_the_results": {"notes": ["Elastic constants in GPa (atoms relaxed under strains of about 2%, x along a and y in the plane of a and b): C₁₁ = 226, C₁₂ = 114, C₁₃ = 95.1, C₃₃ = 230, C₄₄ = 50.5.", "A polycrystal, by Hill's mean: bulk modulus 143 GPa, shear modulus 56.3 GPa, Young's modulus 149 GPa, Poisson's ratio 0.33."]}, "run_times": {"this_calculation": ["Our DFT code, r²SCAN+D3 relaxation in a fixed cell for the elastic constants, 4 runs (4 atoms, 5,733 k-points): from 14 s (4 steps) to 3.6 min (5 steps) on 16 vCPUs, summing to 5.0 min."]}}